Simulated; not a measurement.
{"formula": "Sc4SeS2", "space_group": "R-3m", "property": "orbital make-up of the electronic states", "method": {"name": "r²SCAN, with Löwdin's projections of the states", "program": "our DFT code", "known_error": "In our tests on 61 crystals, our DFT code and VASP agreed within 0.05 eV on a centre and 1 point on a share nine times in ten, but another choice of orbitals often changes a share by 10 to 60% of itself, and typically moves a centre by 0.1 eV, or by 0.3 for an early metal's d and 0.7 for a metal's p."}, "notes": ["Our DFT code projects the states on free atoms' orbitals, made orthogonal by Löwdin's method, and our own script averages over energy, so counts and shares are approximate.", "A shell's centre is the mean energy of the middle 80% of its filled states, over all its element's atoms, and its marks are the means around their 10% and 90% points. Its count includes its share of the bonds, so a formally empty shell has one too.", "Energies are from the Fermi level, and states are counted down to −17 eV. A shell may have gaps between its marks, so its centre is a mean and needn't be a level. Weight in a distant band can pull a mark far out, and the centre too.", "Densities of states are of both spins, and are converged to about 5%, except beside narrow peaks and in dips. Those at the Fermi level are averaged over about 0.1 eV, so beside a steep edge they take in its tail.", "The rest of the states lies in shells that aren't named, such as most elements' outer s, or in no orbital, as between the atoms. Most metals' empty p shells aren't projected on, so their neighbours' counts and shares take in part of that weight.", "The d shell of Sc is wide enough to take in part of the neighbours' states, so its weight in the filled states and at the Fermi level can be too high.", "These states are calculated without spin–orbit coupling, which would split Se 4p."], "structure": {"cell": {"a": 3.664, "c": 35.756}, "sites": [["Sc", "6c", 0, 0, 0.1302], ["Sc", "6c", 0, 0, 0.2841], ["Se", "3a", 0, 0, 0], ["S", "6c", 0, 0, 0.4223]], "relaxed_in": "r²SCAN", "starting_structure": "a calculated one from the Alexandria database"}, "values": {"filled_shells": {"Sc 3d": {"electrons_per_atom": 1.9, "centre_eV": -2.66, "lower_mark_eV": null, "upper_mark_eV": -0.3}, "Se 4p": {"electrons_per_atom": 4.8, "centre_eV": -5.01, "lower_mark_eV": -6.7, "upper_mark_eV": -3.6}, "S 3p": {"electrons_per_atom": 4.7, "centre_eV": -5.63, "lower_mark_eV": -6.8, "upper_mark_eV": -4.7}}, "states_at_the_fermi_level_per_eV_per_atom": 0.46, "mean_states_per_eV_per_atom_in_ranges_from_the_fermi_level": {"−1.5 to 0 eV": 0.48, "−0.3 to 0 eV": 0.35, "0 to 0.3 eV": 0.78, "0 to 1.5 eV": 0.88}, "shares_at_the_fermi_level_percent": {"Sc 3d": 79, "S 3p": 4, "Se 4p": 1, "the rest": 16}, "states_at_the_fermi_level_per_eV_per_atom_of_its_element": {"Sc 3d": 0.63, "Se 4p": 0.035, "S 3p": 0.067}}, "ground_state": {"method": "r²SCAN", "program": "our DFT code", "energy_above_hull_meV_per_atom": 33, "magnetic_order": "none"}, "notes_on_the_results": {"notes": ["Part of Sc 3d lies far down, among the s bands, which pull its lower mark down to −8.5 eV, so that isn't given as a value.", "Within 1.5 eV of the Fermi level the density of states, per eV and atom and averaged over about 0.1 eV, is highest (1.18) at the upper end of that range. Within 1.5 eV of the Fermi level it is lowest (0.23) at −1.25 eV."]}, "run_times": {"this_property": ["Our DFT code, r²SCAN single point with density of states (7 atoms, 11×11×11 k-mesh, 21×21×21 k-mesh for the density of states): 24 s on 16 vCPUs (AMD EPYC)."]}}